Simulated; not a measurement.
{"formula": "CuNi4InSe8", "space_group": "F-43m", "property": "orbital make-up of the electronic states", "method": {"name": "r²SCAN, with Löwdin's projections of the states", "program": "our DFT code", "known_error": "In our tests on 61 crystals, our DFT code and VASP agreed within 0.05 eV on a centre and 1 point on a share nine times in ten, but another choice of orbitals often changes a share by 10 to 60% of itself, and typically moves a centre by 0.1 eV, or by 0.3 for an early metal's d and 0.7 for a metal's p."}, "notes": ["Our DFT code projects the states on free atoms' orbitals, made orthogonal by Löwdin's method, and our own script averages over energy, so counts and shares are approximate.", "A shell's centre is the mean energy of the middle 80% of its filled states, over all its element's atoms, and its marks are the means around their 10% and 90% points. Its count includes its share of the bonds, so a formally empty shell has one too.", "Energies are from the Fermi level, and states are counted down to −12 eV, or −17 for In 5s, In 5p and Se 4p. A shell may have gaps between its marks, so its centre is a mean and needn't be a level. Weight in a distant band can pull a mark far out, and the centre too.", "Densities of states are of both spins, and are converged to about 5%, except beside narrow peaks and in dips. Those at the Fermi level are averaged over about 0.1 eV, so beside a steep edge they take in its tail.", "The rest of the states lies in shells that aren't named, such as most elements' outer s, or in no orbital, as between the atoms. Most metals' empty p shells aren't projected on, so their neighbours' counts and shares take in part of that weight.", "These states are calculated without spin–orbit coupling, which would split In 5p and Se 4p.", "The remaining notes are on the crystal's structure and ground state.", "Without a U, r²SCAN can turn an insulating sulfide or selenide with moments into a metal, as r²SCAN did GaV₄S₈ in our tests, though most such metals had no gap in HSE06 either.", "r²SCAN can give a metal moments that are too large, or that the real one lacks, and can choose the wrong order."], "caution": "The crystal's structure or ground state is in some doubt; see the notes after the results.", "structure": {"cell": {"a": 10.366}, "sites": [["Cu", "4a", 0, 0, 0], ["Ni", "16e", 0.6278, 0.6278, 0.6278], ["In", "4c", 0.25, 0.25, 0.25], ["Se", "16e", 0.3918, 0.3918, 0.3918], ["Se", "16e", 0.8644, 0.8644, 0.8644]], "relaxed_in": "r²SCAN", "starting_structure": "a calculated one from the Open Quantum Materials Database"}, "values": {"filled_shells": {"Cu 3d": {"electrons_per_atom": 9.6, "centre_eV": -2.54, "lower_mark_eV": -3.9, "upper_mark_eV": -1.4}, "Ni 3d": {"electrons_per_atom": 8.5, "centre_eV": -2.72, "lower_mark_eV": -4.5, "upper_mark_eV": -1.5}, "In 5s": {"electrons_per_atom": 1.0, "centre_eV": -7.01, "lower_mark_eV": -14.0, "upper_mark_eV": -2.8}, "In 5p": {"electrons_per_atom": 1.7, "centre_eV": null, "lower_mark_eV": null, "upper_mark_eV": -1.3}, "Se 4p": {"electrons_per_atom": 4.6, "centre_eV": -3.53, "lower_mark_eV": -5.9, "upper_mark_eV": -0.9}}, "states_at_the_fermi_level_per_eV_per_atom": 0.36, "mean_states_per_eV_per_atom_in_ranges_from_the_fermi_level": {"−1.5 to 0 eV": 0.5, "−0.3 to 0 eV": 0.32, "0 to 0.3 eV": 0.42, "0 to 1.5 eV": 0.5}, "shares_at_the_fermi_level_percent": {"Se 4p": 68, "Ni 3d": 22, "Cu 3d": 5, "In 5p": 1, "the rest": 4}, "states_at_the_fermi_level_per_eV_per_atom_of_its_element": {"Cu 3d": 0.25, "Ni 3d": 0.27, "In 5s": 0.011, "In 5p": 0.039, "Se 4p": 0.43}}, "ground_state": {"method": "r²SCAN", "program": "our DFT code", "energy_above_hull_meV_per_atom": 51, "magnetic_order": "ferromagnetic"}, "notes_on_the_results": {"notes": ["Part of In 5p lies far down, among the s bands, which pull its lower mark down to −14.0 eV, and can pull its centre too, which comes out at −6.31 eV, so neither is given as a value.", "Within 1.5 eV of the Fermi level the density of states, per eV and atom and averaged over about 0.1 eV, is highest (0.86) at the lower end of that range. Within 1.5 eV of the Fermi level it is lowest (0.30) at −0.20 eV.", "The remaining notes are on the crystal's structure and ground state.", "The Ni ions lie on a symmetry axis and, by a rough count from the net moment, may have their d level partly filled, and no run started from a Jahn–Teller distortion that alternates from ion to ion. So r²SCAN could have missed a gap that needs such a distortion, or an order of the orbitals or charges."]}, "run_times": {"this_property": ["Our DFT code, r²SCAN single point with density of states (14 atoms, 6×6×6 k-mesh, 11×11×11 k-mesh for the density of states, spin-polarised): 95 s on 16 vCPUs (Intel Xeon)."]}}